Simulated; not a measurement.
{"film": "amorphous Y₂O₃", "gas": "H₂", "method": "Plane-wave PAW DFT in VASP 6.6.1, at Γ, in fixed periodic cells with one neutral molecule or atom of the gas. The learned potential PET-MAD-S 1.6, with D3, proposed the sites and paths, and chose the optimiser's steps. Any structure here was then relaxed on r²SCAN+rVV10's own forces, with a cutoff of 400 eV and VASP's standard PAW datasets for most non-metals. Those settings also gave the vibrations, and leave multiple bonds such as N₂'s about 1% too long. Energies are single points at those structures, with more accurate datasets and a cutoff of 600 eV, in r²SCAN+rVV10, rev-vdW-DF2, PBE0-D3(BJ) and r²SCAN. The last lacks long-range dispersion, and any of them may prefer another site or path than the first's. Spin is assumed to be absent. Energies have no zero-point or thermal term, unless they say so.", "cells": "The film is modelled by 6 periodic cells, with no surface, which were chosen from 12 for a low energy and a wide gap. First the learned potential PET-MAD-S 1.6 quenched them from the melt at a median of about 600 K/ps, with springs to keep hot anions from pairing. r²SCAN, in an earlier build of our DFT code, then aged each by keeping whichever of over 100 local disturbances lowered it, and r²SCAN+rVV10 relaxed it to zero stress. This case tried 5 of them, with their atoms relaxed again in VASP.", "check_against_measurements": "This case has no verdict of its own. r²SCAN+rVV10's medians, with zero-point energy, were compared with measurements by marks that were set beforehand. Plain, melt-quenched amorphous SiO₂ passes, against silica glass. For He, Ne, H₂, O₂, Ar and N₂ the barriers to diffusion are off by 0.11 eV (14%) on average, and the permeabilities, at 200 to 1,000 °C, by a factor of 5. With Kr too, the permeabilities' activation energies are off by 0.16 eV (19%). Ar's barriers are too high, and O₂'s and N₂'s too low. SiO₂ of ordinary density that was built by bond switching is too open: its permeabilities are about 30 times too high, and their activation energies just miss their mark of 25%. A looser set of four barriers to diffusion, whose real films may differ from these cells, is off by 44%, and misses its mark of 35%. He's in amorphous ZrSiO₄ is within 1%, and water's is too low by under 10% in SiO₂ and by about a quarter in porous SiCOH, but H₂'s in hydrogenated carbon is six times too high. Against membranes that probably have pores or defects, with no mark, the activation energies of He and H₂ in SiC:H are six to eight times too high, and in the most methylated SiCOH, He's is about 20% too high and CO₂'s a third of the measured one. So a deposited film may pass a gas far more easily than these cells do.", "known_errors": "These are of the barrier to permeation in r²SCAN+rVV10, with percentages of the values' mean size. A case's cells scatter by 0.42 eV (37%) on average, as a standard deviation, so a median of five is itself rough. In cells of 22 films, nearly all of light elements, eight k-points or single points in a second code (our DFT code) each moved it by under 0.01 eV (under 1%) on average. Relaxing at the final settings moved it by 0.02 eV (1%), mostly through one cell that fell by a fifth. In the learned potential, eight copies of the cell with one molecule lowered it by 0.04 eV (3%) on average, and by up to 0.12 eV, in the 20 that converged. A harder search from another seed gave the same value, to 0.03 eV, in 24 of 28 cells, a lower one in two, a higher one in one, and no path in one. ", "film_alone": {"atoms_in_a_cell": {"O": 63, "Y": 42}, "density_g_per_cm3": 5.09, "median_gap_at_Γ_eV": {"r²SCAN+rVV10": 4.14, "rev-vdW-DF2": 3.66, "PBE0-D3(BJ)": 5.94, "r²SCAN": 4.21}}, "definitions": "A cell's path is the lowest that was found on which the gas can go on without end, in any one direction, through the periodic film. A window is a narrow place between two voids, and a top is a maximum of the energy along a path. The barrier to permeation is the highest top's energy minus the free gas's, and is negative where the whole path lies below that. The barrier to diffusion is that top's energy minus the cell's lowest site's, for a gas that has come to equilibrium among the sites. The gas has to stay whole, with no new covalent bond, though it may bind to a metal's ion, and H₂O, NH₃, HF and H₂ to any cation. Nothing here includes pinholes, cracks, grain boundaries, pores wider than a cell or transport after a reaction, any of which can carry far more in a real film. The potential searched the windows, dropping any hop in which the gas reacts, and it alone shows that a path joins up. DFT converged those of its tops that could be the highest, and their rivals, and then relaxed to both sides of the highest. A ring is a loop of the film's bonds at that top. The gas is followed in straight lines from the top to the minima on both sides, and may cross the smallest ring well before or after the top, which counts only if that ring is still whole. A larger ring is also named if one was found around the gas at the top. A top's lowest vibration is taken for the one along the path, and is left out. The gas's vibrations are harmonic, with the film held. One whose force constant is negative or under 0.05 eV/Å² is listed as soft, and is raised to that wherever it's used. The film's strain energy is that of its atoms as they stand, with the gas taken away, minus the relaxed film's. Two of the film's atoms count as bonded up to 0.33 Å beyond their covalent radii's sum, but not a metal to a metal, Si or Ge, nor two cations that only share an edge. A bond is listed as broken or made only if their distance also changes by more than 0.5 Å.", "cells_with_a_value": 5, "doubts": ["Some of these results are doubtful; see the notes after them."], "median_barrier_to_permeation_eV": {"r²SCAN+rVV10": 1.55, "rev-vdW-DF2": 1.59, "PBE0-D3(BJ)": 1.35, "r²SCAN": 1.65}, "methods_with_dispersion_agree_on_that": {"on_the_sign": true, "spread_eV": 0.24, "as_a_percent_of_r²SCAN+rVV10's": 15}, "median_barrier_to_diffusion_eV": {"r²SCAN+rVV10": 1.48, "rev-vdW-DF2": 1.45, "PBE0-D3(BJ)": 1.47, "r²SCAN": 1.47}, "r²SCAN+rVV10's_medians_with_the_gas's_zero-point_energy_eV": {"permeation": 1.73, "diffusion": 1.53}, "rough_permeability": {"about": "By transition-state theory at each cell's highest top alone: (kT/h) × (q_top/q_gas) × exp(−E/kT) × L²/(3V) ÷ RT. E is the barrier to permeation with no zero-point energy, L the path's repeat and V the cell's volume. q_top is the partition function of the gas's vibrations there, less the lowest, and q_gas the free ideal gas's in a unit volume, both from the bottoms of their wells. Every method takes r²SCAN+rVV10's vibrations. For a dilute gas, the flux through a film is this times the difference in pressure, divided by the thickness. It leaves out other paths and tops, tunnelling, the film's own motion and any change in the film on heating. It's therefore uncertain by a power of ten at best, and by many where the barrier is high, the film is cold or the cells differ.", "median_log10_of_mol_per_m_s_Pa": {"25 °C": {"r²SCAN+rVV10": -42.0, "rev-vdW-DF2": -42.6, "PBE0-D3(BJ)": -38.6, "r²SCAN": -43.5}, "200 °C": {"r²SCAN+rVV10": -31.5, "rev-vdW-DF2": -31.9, "PBE0-D3(BJ)": -29.4, "r²SCAN": -32.5}, "400 °C": {"r²SCAN+rVV10": -26.3, "rev-vdW-DF2": -26.5, "PBE0-D3(BJ)": -24.8, "r²SCAN": -27.0}}, "r²SCAN+rVV10's_in_each_cell": {"25 °C": [-41.3, -47.4, -42.7, -26.7, -42.0], "200 °C": [-31.0, -34.9, -32.1, -21.9, -31.5], "400 °C": [-25.8, -28.6, -26.7, -19.4, -26.3]}}, "by_cell": {"cell 1": {"search": "The potential tried 74 windows and relaxed 109 hops among 57 sites, in 61,126 force calls. The path repeats after 16.4 Å. DFT was run at 3 of its 12 tops, and at 8 of rival paths.", "highest_top": {"energy_above_the_free_gas_eV": {"r²SCAN+rVV10": 1.53, "rev-vdW-DF2": 1.57, "PBE0-D3(BJ)": 1.35, "r²SCAN": 1.63}, "r²SCAN+rVV10": {"it_is": "a converged saddle", "zero-point_energy_above_the_free_gas's_eV": 0.18, "gas's_wavenumbers_per_cm": [520, 740, 830, 1320, 3840], "gas's_bonds_Å": [0.77], "nearest_contacts_Å": "H···O 1.61, H···O 2.02, H···Y 2.14, H···O 2.25, H···Y 2.41, H···Y 2.52", "gas's_Bader_charge": -0.08, "from_its_centre_to_the_untouched_film's_nearest_atom_Å": 1.0, "film's_largest_move_Å": "O 1.15", "film's_strain_energy_eV": 0.62, "film's_bonds_changed": {"broken": {"Y–O": 2}, "made": {"Y–O": 1}}, "gas's_atoms_from_its_centre_Å": "H 0.19 -0.06 0.33; H -0.19 0.06 -0.33", "film's_atoms_within_4_Å_of_that_centre": "O 0.79 -0.96 1.52; Y -0.14 2.13 -0.84; O -2.01 0.71 -0.92; Y -0.68 -2.30 0.51; O 0.64 0.62 -2.34; O 0.27 -2.14 -1.53; Y 2.47 0.56 1.24; Y -1.28 -0.74 -2.45; O 1.55 2.43 0.52; O -2.38 -2.07 -0.99; O -2.35 -1.52 1.77; Y 2.24 -1.22 -2.14; O 3.29 -0.56 -0.32; Y -1.49 0.17 3.00; O -1.05 2.28 2.33; Y -3.58 -0.50 0.08; O -2.01 3.19 -0.54"}}, "barrier_to_diffusion_eV": {"r²SCAN+rVV10": 1.3, "rev-vdW-DF2": 1.29, "PBE0-D3(BJ)": 1.06, "r²SCAN": 1.26}, "the_step_across_that_top_in_r²SCAN+rVV10": {"gas's_move_Å": 2.0, "film's_largest_move_Å": 0.7, "smallest_ring_found_that_the_gas_passes_through": "Y₄O₄", "top_above_the_minima_on_its_two_sides,_at_the_relaxations'_settings_eV": [0.33, 0.57]}}, "cell 2": {"search": "The potential tried 74 windows and relaxed 103 hops among 65 sites, in 64,108 force calls. The path repeats after 16.1 Å. DFT was run at 2 of its 7 tops, and at 14 of rival paths.", "highest_top": {"energy_above_the_free_gas_eV": {"r²SCAN+rVV10": 1.85, "rev-vdW-DF2": 1.88, "PBE0-D3(BJ)": 1.71, "r²SCAN": 1.95}, "r²SCAN+rVV10": {"it_is": "a converged saddle", "zero-point_energy_above_the_free_gas's_eV": 0.21, "gas's_wavenumbers_per_cm": [670, 790, 1230, 1490, 3670], "gas's_bonds_Å": [0.777], "nearest_contacts_Å": "H···O 1.62, H···O 2.05, H···Y 2.12, H···O 2.13, H···Y 2.28, H···Y 2.42", "gas's_Bader_charge": -0.09, "from_its_centre_to_the_untouched_film's_nearest_atom_Å": 1.68, "film's_largest_move_Å": "O 0.84", "film's_strain_energy_eV": 0.7, "film's_bonds_changed": {"broken": {"Y–O": 2}, "made": {"Y–O": 2}}, "gas's_atoms_from_its_centre_Å": "H -0.24 -0.29 -0.08; H 0.24 0.29 0.08", "film's_atoms_within_4_Å_of_that_centre": "O 1.40 1.42 0.08; Y -1.10 1.27 -1.24; O 0.87 -1.85 0.66; O -2.34 -0.55 -0.30; Y -1.35 -1.69 1.35; Y 1.66 0.08 2.03; Y 2.59 0.06 -1.15; O 1.02 1.07 -2.70; O -0.26 -0.63 3.01; O -2.26 2.05 0.52; O 0.61 2.00 2.59; O 1.68 -1.76 -2.27; Y 0.30 -3.17 -1.13; O -1.52 0.26 -3.13; O 3.60 -0.22 0.82; Y 0.21 -0.91 -3.71; Y 1.33 3.44 1.02; O -1.26 -2.61 -2.60; O -1.46 -3.67 0.24"}}, "barrier_to_diffusion_eV": {"r²SCAN+rVV10": 1.84, "rev-vdW-DF2": 1.81, "PBE0-D3(BJ)": 1.78, "r²SCAN": 1.82}, "the_step_across_that_top_in_r²SCAN+rVV10": {"gas's_move_Å": 4.2, "film's_largest_move_Å": 0.2, "smallest_ring_found_that_the_gas_passes_through": "Y₃O₃", "top_above_the_minima_on_its_two_sides,_at_the_relaxations'_settings_eV": [1.6, 1.07]}}, "cell 3": {"search": "The potential tried 74 windows and relaxed 79 hops among 55 sites, in 47,383 force calls. The path repeats after 11.9 Å. DFT was run at 4 of its 12 tops, and at 4 of rival paths.", "highest_top": {"energy_above_the_free_gas_eV": {"r²SCAN+rVV10": 1.55, "rev-vdW-DF2": 1.59, "PBE0-D3(BJ)": 1.46, "r²SCAN": 1.66}, "r²SCAN+rVV10": {"it_is": "a converged saddle", "zero-point_energy_above_the_free_gas's_eV": 0.22, "gas's_wavenumbers_per_cm": [660, 860, 1060, 1290, 4030], "gas's_bonds_Å": [0.757], "nearest_contacts_Å": "H···Y 2.10, H···O 2.10, H···O 2.11, H···Y 2.31, H···O 2.33, H···O 2.34", "gas's_Bader_charge": -0.04, "from_its_centre_to_the_untouched_film's_nearest_atom_Å": 1.81, "film's_largest_move_Å": "O 0.28", "film's_strain_energy_eV": 0.45, "film's_bonds_changed": "none", "gas's_atoms_from_its_centre_Å": "H 0.04 0.25 -0.28; H -0.04 -0.25 0.28", "film's_atoms_within_4_Å_of_that_centre": "O -0.97 -1.30 -1.31; Y 1.11 1.35 1.16; O -1.40 1.48 1.07; O 2.38 0.11 -0.29; Y 1.07 -1.12 -1.83; O 0.39 -0.40 2.33; Y -2.27 0.40 -0.74; O -2.87 -1.06 1.20; O 1.30 0.74 -3.01; O -1.73 1.66 -2.40; Y -1.22 -2.09 2.40; O 1.84 3.07 -0.38; O 1.97 -3.02 -1.23; Y 2.94 1.72 -1.75; O -0.87 -3.72 0.86; O 2.92 0.67 2.58"}}, "barrier_to_diffusion_eV": {"r²SCAN+rVV10": 1.48, "rev-vdW-DF2": 1.45, "PBE0-D3(BJ)": 1.47, "r²SCAN": 1.47}, "the_step_across_that_top_in_r²SCAN+rVV10": {"gas's_move_Å": 4.0, "film's_largest_move_Å": 0.2, "smallest_ring_found_that_the_gas_passes_through": "Y₃O₃", "top_above_the_minima_on_its_two_sides,_at_the_relaxations'_settings_eV": [1.13, 1.24]}}, "cell 4": {"search": "The potential tried 71 windows and relaxed 15 hops among 28 sites, in 14,075 force calls. The path repeats after 11.6 Å. DFT was run at 1 of its 5 tops, and at 0 of rival paths.", "highest_top": {"energy_above_the_free_gas_eV": {"r²SCAN+rVV10": 0.67, "rev-vdW-DF2": 0.72, "PBE0-D3(BJ)": 0.54, "r²SCAN": 0.77}, "r²SCAN+rVV10": {"it_is": "a converged saddle", "zero-point_energy_above_the_free_gas's_eV": 0.16, "gas's_wavenumbers_per_cm": [500, 520, 810, 1120, 3990], "gas's_bonds_Å": [0.762], "nearest_contacts_Å": "H···O 1.77, H···Y 2.17, H···O 2.17, H···O 2.29, H···Y 2.58, H···O 2.73", "gas's_Bader_charge": -0.06, "from_its_centre_to_the_untouched_film's_nearest_atom_Å": 1.95, "film's_largest_move_Å": "O 0.20", "film's_strain_energy_eV": 0.16, "film's_bonds_changed": "none", "gas's_atoms_from_its_centre_Å": "H -0.16 0.25 -0.24; H 0.16 -0.25 0.24", "film's_atoms_within_4_Å_of_that_centre": "O -0.10 -1.66 1.28; Y 1.31 1.80 -0.65; O -1.45 -0.67 -1.72; O -0.66 2.48 -0.03; O 2.43 1.07 0.98; Y 1.33 -0.02 2.53; O 1.71 0.49 -2.27; Y -2.04 -2.07 0.04; Y -2.69 1.14 -0.84; Y 0.57 -1.25 -2.80; O 1.35 -2.92 -1.30; O -3.43 -0.49 0.72; O 0.06 1.76 3.14; Y 1.70 -3.06 1.00; Y -1.35 2.96 2.07"}}, "barrier_to_diffusion_eV": {"r²SCAN+rVV10": 0.68, "rev-vdW-DF2": 0.67, "PBE0-D3(BJ)": 0.56, "r²SCAN": 0.65}, "the_step_across_that_top_in_r²SCAN+rVV10": {"gas's_move_Å": 6.2, "film's_largest_move_Å": 0.2, "smallest_ring_found_that_the_gas_passes_through": "Y₄O₄", "top_above_the_minima_on_its_two_sides,_at_the_relaxations'_settings_eV": [0.62, 0.55]}}, "cell 5": {"search": "The potential tried 73 windows and relaxed 111 hops among 55 sites, in 58,345 force calls. The path repeats after 11.6 Å. DFT was run at 3 of its 10 tops, and at 4 of rival paths.", "highest_top": {"energy_above_the_free_gas_eV": {"r²SCAN+rVV10": 1.56, "rev-vdW-DF2": 1.59, "PBE0-D3(BJ)": 1.35, "r²SCAN": 1.65}, "r²SCAN+rVV10": {"it_is": "a converged saddle", "zero-point_energy_above_the_free_gas's_eV": 0.17, "gas's_wavenumbers_per_cm": [510, 750, 920, 1290, 3670], "gas's_bonds_Å": [0.782], "nearest_contacts_Å": "H···O 1.81, H···O 1.82, H···Y 2.35, H···Y 2.35, H···O 2.59, H···O 2.75", "gas's_Bader_charge": -0.09, "from_its_centre_to_the_untouched_film's_nearest_atom_Å": 1.3, "film's_largest_move_Å": "O 1.05", "film's_strain_energy_eV": 1.0, "film's_bonds_changed": {"broken": {"Y–O": 1}}, "gas's_atoms_from_its_centre_Å": "H 0.22 -0.26 0.20; H -0.22 0.26 -0.20", "film's_atoms_within_4_Å_of_that_centre": "O 0.62 -1.89 0.87; O -0.88 1.83 -0.82; Y -1.23 -1.89 -0.66; Y 0.54 2.28 0.72; O 1.08 0.87 2.37; O 1.78 1.95 -1.03; Y 0.34 1.44 -2.63; Y -0.16 -0.92 2.96; Y 2.19 -2.05 -0.87; O 1.56 -0.67 -2.62; O -3.10 -0.76 -1.01; Y -2.99 1.47 -0.74; O 0.48 -3.18 -1.80; O -3.22 1.59 1.44; O -1.01 0.05 -3.84"}}, "barrier_to_diffusion_eV": {"r²SCAN+rVV10": 1.62, "rev-vdW-DF2": 1.59, "PBE0-D3(BJ)": 1.47, "r²SCAN": 1.59}, "the_step_across_that_top_in_r²SCAN+rVV10": {"gas's_move_Å": 4.9, "film's_largest_move_Å": 0.3, "smallest_ring_found_that_the_gas_passes_through": "Y₄O₄", "larger_ring_found_around_the_gas_at_the_top": "Y₅O₅", "top_above_the_minima_on_its_two_sides,_at_the_relaxations'_settings_eV": [1.32, 1.55]}}}, "notes_on_the_results": {"doubts": ["The gas broke up or bonded to the film in 169 of the learned potential's 1524 relaxations to a site, and in r²SCAN+rVV10's runs at 8 of 63 sites and tops. Those runs are left out. Many starts force it into tight places, so that share isn't a likelihood. Such a reaction could hold it more tightly, or carry it through in another form. A path also has to go round any hop in which it reacts, which can make the barrier far higher.", "At cell 2's highest top, the film has settled 0.04 eV below its first form, even with the gas taken out, so that energy counts from the settled film.", "The search in cell 2 stopped at its limit, so a lower path is more likely to have been missed there.", "At cell 2's lowest site, the film has settled 0.03 eV below its first form, even with the gas taken out, so that energy counts from the settled film."]}, "run_times": ["r²SCAN+rVV10 relaxation and vibrations of the free gas, in VASP (2 atoms): 198 s on 16 vCPUs (AMD EPYC).", "single points in r²SCAN+rVV10, then rev-vdW-DF2, then r²SCAN, then PBE0-D3(BJ), in VASP, 18 runs (2 to 107 atoms): 162 to 4,393 s each on 16 vCPUs (AMD EPYC, Intel Xeon).", "r²SCAN+rVV10 relaxation of the film alone, in VASP, 10 runs (105 atoms): 367 to 4,000 s each on 16 vCPUs (AMD EPYC, Intel Xeon).", "the search for sites and paths with the learned potential PET-MAD-S 1.6, 5 runs (107 atoms): 3,459 to 8,921 s each on 16 vCPUs (AMD EPYC, Intel Xeon).", "r²SCAN+rVV10 relaxation of the gas at a site, in VASP, 20 runs (107 atoms): 284 to 1,106 s each on 16 vCPUs (AMD EPYC, Intel Xeon).", "r²SCAN+rVV10 search for the saddle at a top, in VASP, 43 runs (107 atoms): 447 to 2,129 s each on 16 vCPUs (AMD EPYC, Intel Xeon).", "r²SCAN+rVV10 relaxations from both sides of the highest top, in VASP, 5 runs (107 atoms): 2,483 to 4,747 s each on 16 vCPUs (AMD EPYC, Intel Xeon).", "single points in r²SCAN+rVV10, in VASP, 10 runs (105 atoms): 378 to 776 s each on 16 vCPUs (AMD EPYC, Intel Xeon).", "r²SCAN+rVV10 vibrations of the gas in the held film, in VASP, 10 runs (107 atoms): 840 to 2,144 s each on 16 vCPUs (AMD EPYC, Intel Xeon)."]}